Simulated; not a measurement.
{"formula": "Sr2ScPt4Zn3", "space_group": "P-4m2", "property": "relaxed structure and formation energy", "method": {"name": "r²SCAN", "program": "our DFT code", "known_error": "On alloys and other crystals with few anions or none in our tests, it missed measured formation enthalpies by 0.05 eV per atom and volumes by 1.5% on average. Its competing phases and elements may have used any of our builds. Put on one zero, their energies agreed within 0.13 meV per atom in nine of ten, but about one magnetic run in fifty ended in another state."}, "notes": ["A learned potential took the relaxation's first steps, and DFT finished it. No distortion of lower symmetry was looked for, except any that an order of spins or orbitals brings, so the crystal may be unstable against one.", "The values with spin–orbit coupling rest on a further run, with no atom moved. All the others leave it out. In our tests on six compounds, our DFT code and VASP differed by 0.01 eV per atom on average in the coupling's effect on the formation energy.", "The hull is built from a list of measured and predicted phases of these elements, in the same method. Most of those were relaxed by a learned potential and then loosely by DFT, which in a few left the potential's cell as it was.", "In our tests the cohesive energies of 22 transition metals missed by 0.4 eV per atom on average, and a compound carries its elements' errors in proportion.", "The states at the Fermi level are averaged over about 0.1 eV.", "A label such as Pt1 counts that element's sites, in the structure's order.", "Our list of phases has no other structure of this formula, so none was compared."], "values": {"formation_energy_eV_per_atom": -0.84, "energy_above_hull_meV_per_atom": 47, "cohesive_energy_eV_per_atom": 4.32, "band_gap_eV": 0.0, "states_at_fermi_level_per_eV_per_atom": 0.51, "unenhanced_sommerfeld_coefficient_mJ_per_K2_per_mol_of_atoms": 1.21, "density_g_per_cm3": 9.86, "volume_Å3_per_atom": 20.15, "magnetic_order": "none", "formation_energy_with_spin_orbit_eV_per_atom": -0.812, "band_gap_with_spin_orbit_eV": 0.0, "states_at_fermi_level_with_spin_orbit_per_eV_per_atom": 0.46, "dimensions_of_bonding": 3, "is_polar": false, "nearest_neighbours_Å": {"Pt–Zn": 2.55, "Sc–Pt": 2.66, "Sr–Zn": 3.22}, "neighbours": {"Sr": "6 Zn (4 at 3.22 and 2 at 3.69 Å), 8 Pt (4 at 3.31 and 4 at 3.34 Å) and 2 Sc at 3.69 Å", "Sc": "4 Pt at 2.66 Å, 4 Zn at 3.00 Å and 4 Sr at 3.69 Å", "Pt1 and Pt2": "4 Zn at 2.55 Å, 4 Pt at 3.00 Å and 4 Sr at 3.34 Å [distorted cuboctahedron]", "Pt3": "3 Zn (1 at 2.58 and 2 at 2.66 Å), 2 Sc at 2.66 Å and 4 Sr at 3.31 Å", "Zn1": "4 Pt at 2.66 Å, 4 Sc at 3.00 Å and 4 Sr at 3.69 Å", "Zn2": "5 Pt (4 at 2.55 and 1 at 2.58 Å) and 4 Sr at 3.22 Å"}, "lowest_mixture_of_other_formulas": [{"formula": "SrPtZn", "space_group": "P6_3/mmc", "share_of_atoms": 0.6, "formation_energy_eV_per_atom": -0.778, "structure_is_from": "Alexandria"}, {"formula": "ScPt2Zn", "space_group": "I4/mmm", "share_of_atoms": 0.4, "formation_energy_eV_per_atom": -1.048, "structure_is_from": "OQMD"}], "energy_above_that_mixture_meV_per_atom": 47}, "structure": {"cell": {"a": 4.243, "c": 11.19}, "sites": [["Sr", "2g", 0, 0.5, 0.2698], ["Sc", "1a", 0, 0, 0], ["Pt", "1c", 0.5, 0.5, 0.5], ["Pt", "1d", 0, 0, 0.5], ["Pt", "2g", 0, 0.5, 0.8561], ["Zn", "1b", 0.5, 0.5, 0], ["Zn", "2g", 0, 0.5, 0.6258]], "relaxed_in": "r²SCAN", "before_relaxation": {"source": "a calculated one from the Alexandria database", "space_group": "P-4m2", "cell": {"a": 4.291, "c": 11.246}, "sites": [["Sr", "2g", 0, 0.5, 0.2707], ["Sc", "1a", 0, 0, 0], ["Pt", "1c", 0.5, 0.5, 0.5], ["Pt", "1d", 0, 0, 0.5], ["Pt", "2g", 0, 0.5, 0.8569], ["Zn", "1b", 0.5, 0.5, 0], ["Zn", "2g", 0, 0.5, 0.6265]]}}, "notes_on_the_results": {"notes": ["The formation energy is relative to fcc Sr (ferromagnetic in r²SCAN, unlike the real metal; the moments lower that metal by about 8 meV per Sr atom), hcp Sc (ferromagnetic in r²SCAN, unlike the real metal; the moments lower that metal by about 40 meV per Sc atom), fcc Pt and hcp Zn.", "No lower state came from starting with parallel or opposed spins."]}, "run_times": {"relaxation_and_ground_state": ["The learned potential PET-MAD, first guess at the structure, which DFT may not use (10 atoms): 11 s on 4 vCPUs (AMD EPYC).", "Our DFT code, r²SCAN single point, 9 runs (10 atoms): from 9 s (196 k-points, light settings) to 30 s (432 k-points) on 4 vCPUs (AMD EPYC), summing to 2.7 min.", "Our DFT code, r²SCAN single point, 3 runs (20 atoms, spin-polarised, light settings): from 14 s (100 k-points) to 29 s (128 k-points) on 16 vCPUs (AMD EPYC), summing to 69 s.", "Our DFT code, r²SCAN relaxation, 2 runs (10 atoms): 12 s (432 k-points, 4 steps) and 13 s (196 k-points, 5 steps) on 16 vCPUs (AMD EPYC).", "Our DFT code, r²SCAN single point with band energies (10 atoms, 256 k-points, bands at 121 k-points): 13 s on 16 vCPUs (AMD EPYC).", "Our DFT code, r²SCAN single point with density of states (10 atoms, 147 k-points, 1,176-point k-mesh for the density of states): 18 s on 16 vCPUs (AMD EPYC).", "Our DFT code, r²SCAN+SOC single point with density of states (10 atoms, 147 k-points, 1,176-point k-mesh for the density of states): 41 s on 16 vCPUs (AMD EPYC).", "Together these used 56 vCPU-minutes."]}}